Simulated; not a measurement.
{"formula": "FeO(O2)(SO4)", "space_group": "P-1", "property": "relaxed structure and formation energy", "method": {"name": "r²SCAN+rVV10", "program": "dft", "known_error": "On layered crystals in our tests, it missed measured formation enthalpies by 0.08 eV per atom and volumes by 1.9% on average. Its competing phases and elements may have used any of our builds. Put on one zero, their energies agreed within 0.13 meV per atom in nine of ten, but about one magnetic run in fifty ended in another state."}, "notes": ["The hull is built from a list of measured and predicted phases of these elements, in the same method. Most of those were relaxed by a learned potential and then loosely by DFT, which in a few left the potential's cell as it was.", "In our tests the cohesive energies of 22 transition metals missed by 0.4 eV per atom on average, and a compound carries its elements' errors in proportion.", "A label such as Fe1 counts that element's sites, in the structure's order.", "r²SCAN+rVV10 can give a metal moments that are too large, or that the real one lacks, and can choose the wrong order."], "caution": "Some of these results are doubtful; see the notes after them.", "structure": {"cell": {"a": 4.385, "b": 5.831, "c": 9.272, "alpha": 97.42, "beta": 91.23, "gamma": 90.45}, "sites": [["Fe", "1a", 0, 0, 0], ["Fe", "1c", 0, 0.5, 0], ["S", "2i", 0.4383, 0.2096, 0.8008], ["O", "2i", 0.0238, 0.2387, 0.4481], ["O", "2i", 0.1579, 0.2651, 0.0814], ["O", "2i", 0.2319, 0.3331, 0.399], ["O", "2i", 0.2501, 0.0052, 0.8322], ["O", "2i", 0.2507, 0.4244, 0.8284], ["O", "2i", 0.3052, 0.7642, 0.0849], ["O", "2i", 0.4513, 0.8248, 0.3432]], "relaxed_in": "r²SCAN+rVV10", "before_relaxation": {"source": "a calculated one from the Alexandria database", "space_group": "P2_1/m", "cell": {"a": 4.626, "b": 6.188, "c": 8.43, "beta": 96.51}, "sites": [["Fe", "2a", 0, 0, 0], ["S", "2e", 0.4973, 0.25, 0.2136], ["O", "2e", 0.114, 0.25, 0.9042], ["O", "2e", 0.6209, 0.25, 0.3778], ["O", "2e", 0.7318, 0.25, 0.0995], ["O", "4f", 0.1542, 0.1524, 0.582], ["O", "4f", 0.3152, 0.0496, 0.1792]]}}, "values": {"formation_energy_eV_per_atom": -1.052, "energy_above_hull_meV_per_atom": 100, "cohesive_energy_eV_per_atom": 4.16, "band_gap_eV": 0.0, "states_at_fermi_level_per_eV_per_atom": 0.28, "unenhanced_sommerfeld_coefficient_mJ_per_K2_per_mol_of_atoms": 0.67, "density_g_per_cm3": 2.82, "volume_Å3_per_atom": 13.06, "magnetic_order": "ferrimagnetic", "kind_of_order_is_decided_in_this_method": false, "net_moment_μB_per_formula_unit": 2.0, "dimensions_of_bonding": 2, "is_polar": false, "nearest_neighbours_Å": {"O–O": 1.19, "S–O": 1.42, "Fe–O": 1.76}, "neighbours": {"Fe1 and Fe2": "6 O at 1.76 to 2.14 Å [FeO₆ octahedron, uneven bonds, angles 80 to 100°]", "S": "4 O at 1.42 to 1.52 Å", "O1 and O3": "1 O at 1.19 Å", "O2": "2 Fe at 1.76 and 1.78 Å (111° apart)", "O4 and O5": "1 S at 1.50 to 1.51 Å and 1 Fe at 1.93 to 1.96 Å (S–O–Fe 124 to 125°)", "O6": "1 S at 1.52 Å and 2 Fe at 2.10 and 2.14 Å", "O7": "1 S at 1.42 Å"}, "shortest_distances_of_other_pairs_Å": {"Fe–Fe": 2.92}, "lowest_mixture_of_other_formulas": [{"formula": "Fe2(SO4)3", "space_group": "R-3", "share_of_atoms": 0.63, "formation_energy_eV_per_atom": -1.542, "structure_is_from": "the Materials Project"}, {"formula": "O2", "space_group": "C2/m", "share_of_atoms": 0.259, "formation_energy_eV_per_atom": -0.068, "structure_is_from": "the Materials Project"}, {"formula": "FeO2", "space_group": "P4_2/mnm", "share_of_atoms": 0.111, "formation_energy_eV_per_atom": -1.473, "structure_is_from": "our own calculations"}], "energy_above_that_mixture_meV_per_atom": 100}, "notes_on_the_results": {"notes": ["DFT reaches this structure both by itself and after a learned potential has taken the relaxation's first steps. No distortion of lower symmetry was looked for, except any that an order of spins or orbitals brings, so the crystal may be unstable against one.", "The states at the Fermi level are averaged over about 0.1 eV. Its bands overlap so little that this average may be what gives it most of them, so they and the Sommerfeld coefficient are only rough.", "The crystal's relaxation began in space group P2_1/m with 18 atoms in the primitive cell, and didn't keep that symmetry.", "Through its 6 O, each Fe shares edges with 2 Fe, and corners with 4 S. Through its 4 O, S shares corners with 4 Fe.", "The strongest bonds, judged by their lengths, form layers and separate O₂ groups, and the shortest contact between those is O–O at 2.93 Å.", "The formation energy is relative to ferromagnetic bcc Fe, orthorhombic S₈ and O₂ molecules.", "Another structure of this formula, one from Alexandria in space group P2_1/m, lies 6 meV per atom above the crystal.", "The magnetic order is undecided, since the lowest states are too close to rank with confidence.", "It has no gap, as the valence and conduction bands overlap, by at least 0.13 eV. The crystal's O₂ or O₃ groups have unpaired electrons, which r²SCAN+rVV10 spreads into a band. The superoxides of K, Rb and Cs are really insulators (Kováčik et al., 2012, arXiv:1206.1423), and this crystal may well be one too."]}, "run_times": {"relaxation_and_ground_state": ["The learned potential PET-OMat, first guess at the structure, which DFT may not use (18 atoms): 13 s on 4 vCPUs (Intel Xeon).", "r²SCAN+rVV10 single point, 45 runs (spin-polarised): from 8 s (18 atoms, 90 k-points, light settings) to 7.5 min (36 atoms, 210 k-points) on 16 vCPUs, summing to 25 min.", "r²SCAN+rVV10 single point, 21 runs: from 18 s (18 atoms, 72 k-points, light settings) to 3.1 min (36 atoms, 48 k-points, spin-polarised, light settings) on 4 vCPUs, summing to 27 min.", "r²SCAN+rVV10 relaxation, 18 runs (spin-polarised): from 13 s (18 atoms, 60 k-points, 3 steps) to 3.3 min (36 atoms, 96 k-points, 18 steps) on 16 vCPUs (AMD EPYC), summing to 20 min.", "r²SCAN+rVV10 single point (18 atoms, 72 k-points, spin-polarised, light settings): 23 s on 16 vCPUs (AMD EPYC).", "r²SCAN+rVV10 relaxation, with its SCF unconverged, 2 runs (spin-polarised): 9.9 min (18 atoms, 160 k-points, 15 steps) and 40 min (36 atoms, 90 k-points, 3 steps) on 16 vCPUs.", "r²SCAN+rVV10 relaxation, unconverged (18 atoms, 160 k-points, spin-polarised, 30 steps): 35 min on 32 vCPUs (AMD EPYC).", "r²SCAN+rVV10 relaxation (36 atoms, 90 k-points, spin-polarised, 19 steps): 4.1 h on 32 vCPUs (Intel Xeon).", "r²SCAN+rVV10 single point with band energies, 3 runs (18 atoms, 420 k-points, spin-polarised): from 41 s (bands at 45 k-points) to 74 s (bands at 502 k-points) on 16 vCPUs (AMD EPYC), summing to 2.8 min.", "Together these used 176 vCPU-hours."]}}